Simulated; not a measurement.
{"formula": "KNa2CuO2", "space_group": "I4mm", "property": "electronic permittivity and Born charges", "method": {"name": "HSE06 perturbation theory, with the ions held, on the structure from r²SCAN", "program": "dft", "known_error": "In our tests of HSE06 on 19 crystals without moments, the electronic permittivity was typically 2% from the measured one, and at worst 35% too low."}, "notes": ["The indices and the reflectance, at normal incidence, hold well below the gap and above the vibrations, and the polarisability is by Clausius and Mossotti's relation. A single permittivity is a mean over directions, and the single index and the reflectance follow from the mean electronic permittivity. The principal indices are listed lowest first, and the birefringence is their spread.", "Tensors have x along a and y in the plane of a and b, and a Born tensor is that of the atom at its site's listed position, with a row for each direction of the field. An element's sites are numbered in the structure's order.", "The structure's stability wasn't tested in HSE06.", "The remaining notes are on the crystal's structure and ground state.", "A real form can lie above another if it is made at high pressure or temperature. DFT can also misrank two forms, as r²SCAN puts rutile above anatase, and hcp Co above bcc.", "r²SCAN binds monovalent Cu in oxides too weakly against divalent Cu and the metal, by about 0.1 eV for each Cu atom in our test against measurement. So it makes Cu₂O unstable against CuO and Cu, though the real one is stable.", "r²SCAN puts Cu's and Ag's filled d levels too high, so such a compound's gap is typically 0.8 to 1.5 eV too narrow, and can close."], "caution": "The crystal's structure or ground state is in some doubt; see the notes after the results.", "values": {"electronic_permittivity": 2.94, "refractive_index": 1.71, "principal_refractive_indices": [1.708, 1.708, 1.724], "birefringence": 0.016, "reflectance_below_the_gap": 0.069, "electronic_polarisability_Å3_per_formula_unit": 9.41, "electronic_permittivity_tensor": [[2.92, 0, 0], [0, 2.92, 0], [0, 0, 2.97]], "born_charges_e": [{"site": "K", "mean": 1.12, "tensor": [[1.11, 0, 0], [0, 1.11, 0], [0, 0, 1.13]]}, {"site": "Na", "mean": 1.0, "tensor": [[0.95, 0, 0], [0, 1.04, 0], [0, 0, 1.0]]}, {"site": "Cu", "mean": 0.07, "tensor": [[-0.7, 0, 0], [0, -0.7, 0], [0, 0, 1.6]]}, {"site": "O1", "mean": -1.55, "tensor": [[-1.09, 0, 0], [0, -1.09, 0], [0, 0, -2.49]]}, {"site": "O2", "mean": -1.62, "tensor": [[-1.31, 0, 0], [0, -1.31, 0], [0, 0, -2.25]]}]}, "structure": {"cell": {"a": 4.355, "c": 10.601}, "sites": [["K", "2a", 0, 0, 0], ["Na", "4b", 0, 0.5, 0.2035], ["Cu", "2a", 0, 0, 0.4288], ["O", "2a", 0, 0, 0.2606], ["O", "2a", 0, 0, 0.5978]], "relaxed_in": "r²SCAN", "starting_structure": "a calculated one from the Materials Project"}, "ground_state": {"method": "r²SCAN", "program": "dft", "energy_above_hull_meV_per_atom": 7, "magnetic_order": "none"}, "notes_on_the_results": {"notes": ["The remaining notes are on the crystal's structure and ground state.", "The crystal lies 7 meV per atom above another structure of this formula, one from Alexandria in space group Pnnm."]}, "run_times": {"this_property": ["HSE06 single point (6 atoms, 75 k-points): 9 s on 16 vCPUs (AMD EPYC).", "HSE06 DFPT permittivity and Born charges with their ground state (6 atoms, 75 k-points, further k-points of its own for the field's response): 27 s on 16 vCPUs (AMD EPYC).", "Together these used 9.6 vCPU-minutes."]}}